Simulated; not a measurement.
{"formula": "NaRaSb", "space_group": "P-62m", "property": "relaxed structure and formation energy", "method": {"name": "r²SCAN+rVV10", "program": "dft", "known_error": "On compounds with a large volume per atom in our tests, it missed measured formation enthalpies by 0.06 eV per atom and volumes by 1.7% on average."}, "notes": ["A learned potential took the relaxation's first steps, and DFT finished it. No distortion of lower symmetry was looked for, except any that an order of spins or orbitals brings, so the crystal may be unstable against one.", "The values with spin–orbit coupling rest on a further run, with no atom moved. All the others leave it out.", "The hull is built from a list of measured and predicted phases of these elements, in the same method. Most of those were relaxed by a learned potential and then loosely by DFT, which in a few left the potential's cell as it was.", "A label such as Sb1 counts that element's sites, in the structure's order.", "The formation energy is relative to bcc Na, bcc Ra and rhombohedral Sb.", "Nearly all the compounds of Ra from which the hull is built are copies of like elements' compounds, so a missing competing phase is likelier than usual.", "Radium has no stable isotope, so this crystal is radioactive.", "Without spin–orbit coupling, a narrow gap in r²SCAN+rVV10 of a compound of Sb, Te, Hg or Tl can be too wide as well as too narrow."], "values": {"formation_energy_eV_per_atom": -0.978, "energy_above_hull_meV_per_atom": 0, "cohesive_energy_eV_per_atom": 2.85, "band_gap_eV": 1.15, "gap_is_direct": true, "least_direct_gap_eV": 1.15, "density_g_per_cm3": 5.52, "volume_Å3_per_atom": 37.15, "magnetic_order": "none", "formation_energy_with_spin_orbit_eV_per_atom": -0.983, "band_gap_with_spin_orbit_eV": 1.05, "least_direct_gap_with_spin_orbit_eV": 1.05, "dimensions_of_bonding": 3, "is_polar": false, "nearest_neighbours_Å": {"Na–Sb": 3.31, "Ra–Sb": 3.61}, "neighbours": {"Na": "4 Sb (2 at 3.31 and 2 at 3.36 Å), 2 Na at 3.60 Å and 6 Ra (2 at 3.93 and 4 at 4.07 Å)", "Ra": "5 Sb (1 at 3.61 and 4 at 3.66 Å), 6 Na (2 at 3.93 and 4 at 4.07 Å) and 4 Ra at 4.50 Å", "Sb1": "6 Na at 3.31 Å and 3 Ra at 3.61 Å", "Sb2": "3 Na at 3.36 Å and 6 Ra at 3.66 Å"}, "lowest_mixture_of_other_formulas": [{"formula": "Na4RaSb2", "space_group": "R-3m", "share_of_atoms": 0.583, "formation_energy_eV_per_atom": -0.736, "structure_is_by_analogy": true}, {"formula": "Ra3Sb2", "space_group": "I-42d", "share_of_atoms": 0.417, "formation_energy_eV_per_atom": -1.151, "structure_is_by_analogy": true}], "energy_above_that_mixture_meV_per_atom": -69}, "structure": {"cell": {"a": 8.648, "c": 5.162}, "sites": [["Na", "3f", 0.24, 0, 0], ["Ra", "3g", 0.582, 0, 0.5], ["Sb", "1b", 0, 0, 0.5], ["Sb", "2c", "1/3", "2/3", 0]], "relaxed_in": "r²SCAN+rVV10", "before_relaxation": {"source": "a guess, made by putting other elements into another crystal's structure, with its cell estimated from like compounds, by learned potentials and a fit to DFT's volumes", "space_group": "P-62m", "cell": {"a": 8.787, "c": 5.16}, "sites": [["Na", "3f", 0.2433, 0, 0], ["Ra", "3g", 0.5906, 0, 0.5], ["Sb", "1b", 0, 0, 0.5], ["Sb", "2c", "1/3", "2/3", 0]]}}, "notes_on_the_results": {"notes": ["Another structure of this formula, one built by analogy with a form of LiBaSb, in space group P6_3/mmc, lies 23 meV per atom above the crystal.", "The relaxed crystal is itself among the listed phases, one built by analogy with a form of NaBaBi.", "No moments survive from a start with parallel spins.", "The band gap is direct, at Γ."]}, "run_times": {"relaxation_and_ground_state": ["The learned potential PET-MAD, first guess at the structure, which DFT may not use (9 atoms): 15 s on 4 vCPUs (AMD EPYC).", "r²SCAN+rVV10 single point, 2 runs (9 atoms): 31 s (36 k-points) and 97 s (45 k-points, spin-polarised) on 4 vCPUs (Intel Xeon).", "r²SCAN+rVV10 relaxation (9 atoms, 45 k-points, 5 steps): 3.0 min on 4 vCPUs (Intel Xeon).", "r²SCAN+rVV10 relaxation (9 atoms, 175 k-points, 2 steps): 36 s on 16 vCPUs (Intel Xeon).", "r²SCAN+rVV10 single point with band energies, 2 runs (9 atoms, 45 k-points): 45 s (bands at 3 k-points) and 80 s (bands at 45 k-points) on 4 vCPUs (Intel Xeon).", "r²SCAN+rVV10+SOC single point with band energies (9 atoms, 36 k-points, bands at 8 k-points): 62 s on 16 vCPUs (Intel Xeon).", "Together these used 56 vCPU-minutes."]}}